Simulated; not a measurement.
{"formula": "SrCoNbO5", "space_group": "C2/c", "property": "orbital make-up of the electronic states", "method": {"name": "r²SCAN+U (U = 2.3 eV on Co), with Löwdin's projections of the states", "program": "our DFT code", "known_error": "In our tests on eleven compounds of Cr to Ni, VASP's U, which acts on other orbitals than our DFT code's, gave the d states 1 to 9 points more of the valence edge, in one made the lowest empty state another band's, and moved the d states' centre up by up to 0.4 eV and the anion's p down by up to 0.6 in the five where those were compared, while another choice of orbitals often changes a share by 10 to 60% of itself."}, "notes": ["Our DFT code projects the states on free atoms' orbitals, made orthogonal by Löwdin's method, and our own script averages over energy, so counts and shares are approximate.", "A shell's centre is the mean energy of the middle 80% of its filled states, over all its element's atoms, and its marks are the means around their 10% and 90% points. Its count includes its share of the bonds, so a formally empty shell has one too.", "What a shell has below the lowest energy that is counted, as in the 2s bands of N, O and F, is left out, so its count can be short.", "Energies are from the valence-band top, and states are counted down to −12 eV. A shell may have gaps between its marks, so its centre is a mean and needn't be a level. Weight in a distant band can pull a mark far out, and the centre too.", "The U lowers the filled states of the shell that it acts on and raises the empty ones, so these figures depend on its size.", "The shares of the highest filled and the lowest empty state are means over any states that are degenerate with them. Those within 0.3 eV can differ, since a flatter band nearby can outweigh that state.", "The rest of the states lies in shells that aren't named, such as most elements' outer s, or in no orbital, as between the atoms. Most metals' empty p shells aren't projected on, so their neighbours' counts and shares take in part of that weight.", "The empty d shell of Sr is projected on for the shares, and not for the counts.", "The d shell of Sr is wide enough to take in part of the neighbours' states, so its weight in the filled states can be too high.", "The remaining notes are on the crystal's structure and ground state.", "In our tests on oxides, the gap in r²SCAN with a U missed measured ones by 0.5 eV on average, and was about as often too wide as too narrow.", "r²SCAN+U can choose the wrong magnetic order, or give one to a crystal that really has none."], "caution": "The crystal's structure or ground state is in some doubt; see the notes after the results.", "structure": {"cell": {"a": 6.716, "b": 9.373, "c": 7.457, "beta": 112.06}, "sites": [["Sr", "4e", 0, 0.3293, 0.25], ["Co", "4e", 0, 0.6809, 0.25], ["Nb", "4a", 0, 0, 0], ["O", "4e", 0, 0.0634, 0.25], ["O", "8f", 0.0901, 0.1979, 0.5976], ["O", "8f", 0.1915, 0.4457, 0.9189]], "relaxed_in": "r²SCAN+U (U = 2.3 eV on Co)", "starting_structure": "a calculated one from the Alexandria database"}, "values": {"filled_shells": {"Co 3d": {"electrons_per_atom": 6.8, "centre_eV": -4.45, "lower_mark_eV": -6.4, "upper_mark_eV": -0.9}, "Nb 4d": {"electrons_per_atom": 2.5, "centre_eV": -3.89, "lower_mark_eV": -5.5, "upper_mark_eV": -1.9}, "O 2p": {"electrons_per_atom": 5.0, "centre_eV": -2.45, "lower_mark_eV": -4.8, "upper_mark_eV": -0.8}}, "shares_within_0.3_eV_of_the_valence_band_top_percent": {"O 2p": 64, "Co 3d": 32, "Nb 4d": 1, "Sr 4d": 1, "the rest": 2}, "shares_within_0.3_eV_of_the_conduction_band_bottom_percent": {"Co 3d": 74, "O 2p": 19, "Nb 4d": 5, "Sr 4d": 1, "the rest": 1}, "shares_of_the_highest_filled_state_percent": {"O 2p": 65, "Co 3d": 30, "Nb 4d": 2, "Sr 4d": 1, "the rest": 2}, "shares_of_the_lowest_empty_state_percent": {"Co 3d": 74, "O 2p": 16, "Nb 4d": 8, "Sr 4d": 1, "the rest": 1}}, "ground_state": {"method": "r²SCAN+U", "program": "our DFT code", "energy_above_hull_meV_per_atom": 82, "magnetic_order": "antiferromagnetic"}, "notes_on_the_results": {"notes": ["The remaining notes are on the crystal's structure and ground state.", "The electrons with a U may settle in several states, and this is the lowest that a search found in this cell."]}, "run_times": {"this_property": ["Our DFT code, r²SCAN+U single point with density of states, 2 runs (32 atoms, 48 k-points, 432-point k-mesh for the density of states, spin-polarised): 3.9 to 4.4 min each on 16 vCPUs (AMD EPYC).", "Of these, the runs added for the analysis of the shells (methods run: r²SCAN+U) used 62 vCPU-minutes.", "Of these, the runs added for the analysis of the band edges (methods run: r²SCAN+U) used 71 vCPU-minutes.", "A calculation may also rest on runs that weren't added for it."]}}